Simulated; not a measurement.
{"formula": "Y5SbS4", "space_group": "Immm", "property": "Bader charges", "method": {"name": "r²SCAN, with Bader's analysis of the density", "program": "our DFT code", "known_error": "In our tests on over 100 crystals, our DFT code's and VASP's mean charges of an element differed by 0.01 e in the median, and by about 0.3 e at most, in perchlorates, where our DFT code's match a calculation with all the electrons."}, "notes": ["Sites are numbered by element in the order of the structure's list, and are given only where an element's atoms differ by 0.05 e or more.", "A Bader charge is not an oxidation state: in a salt it's usually smaller, and in an alloy it also counts how the atoms share the space.", "Our own script averages the atoms' charges, and gives any maximum of the density on a bond between two like atoms of a non-metal or metalloid to those atoms.", "Electrons between the atoms, as in an electride, count as an atom's unless the density has a maximum there.", "The values leave out spin–orbit coupling."], "values": {"mean_charges_e": {"Y": 1.73, "Sb": -1.84, "S": -1.7}, "charges_of_unlike_sites_e": {"S1": -1.66, "S2": -1.74}, "mean_basin_volumes_Å3": {"Y": 15.8, "Sb": 37.3, "S": 28.2}}, "structure": {"cell": {"a": 4.007, "b": 5.713, "c": 20.005}, "sites": [["Y", "2a", 0, 0, 0], ["Y", "4i", 0, 0, 0.1994], ["Y", "4i", 0, 0, 0.3895], ["Sb", "2d", 0.5, 0, 0.5], ["S", "4j", 0.5, 0, 0.1016], ["S", "4j", 0.5, 0, 0.2952]], "relaxed_in": "r²SCAN", "starting_structure": "a calculated one from the Alexandria database"}, "ground_state": {"method": "r²SCAN", "program": "our DFT code", "energy_above_hull_meV_per_atom": 55, "magnetic_order": "none"}, "run_times": {"this_property": ["Our DFT code, r²SCAN single point with Bader charges (10 atoms, 392 k-points): 12 s on 4 vCPUs (AMD EPYC)."]}}